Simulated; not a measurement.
{"material": "TaV₂ on GaP(001)", "family": "metallic compounds on III–V and II–VI semiconductors", "design": {"semiconductor": "GaP", "face": "(001)", "contact": "TaV2"}, "name": "TaV₂ on GaP(001)", "semiconductor": "GaP", "semiconductor_face": "(001)", "contact": "TaV2", "contact_structure": "relaxed from COD 1527465", "contact_space_group": "Fd-3m", "spin": "none, so any magnetic order is left out", "terminating_element": null, "segregated_element": null, "method": "Periodic cells of alternating semiconductor and contact, each with two interfaces and its own orientation of the contact, which takes the strain. The learned potential PET-MAD chose each cell's endings and arrangement. Our DFT code then relaxed all but the semiconductor's middle in r²SCAN (PAW, 480 eV). A barrier joins r²SCAN's Fermi level to the bulk's HSE06 band edges through the electrostatic potential in that middle, with spin–orbit coupling in the valence edge. It and the interface energy are means of the cell's two interfaces. The interface energy is against the bulk semiconductor and the strained contact, whose strain energy is the learned potential's, at the chemical potentials given, which are in the middle of any range that is left free, and against the pure element for any added atoms. That with no reservoir has each cell at the potentials that favour it least, of those that the two crystals allow. A relaxation has settled once its forces are under 0.12 eV/Å and the next step promises under 0.03 eV, or once they are under 0.35 eV/Å and two steps have gained under 0.03 eV.", "check_against_measurements": {"summary": "This method failed its comparison with measurements on such contacts. Against 47 published barriers of cleanly laid contacts on III–V crystals, nearly all pure metals and two on an antimony-covered face, it was 0.30 eV off (root mean square), and 0.19 eV too low on average. The difference between two contacts on one crystal was 0.22 eV off, which is worse than the 0.17 eV of predicting none, though the difference between two semiconductors under one metal did beat that. These compounds, the ordered alloys and interface energies are unchecked. So these values are this method's, and aren't known to be a real contact's.", "properties": {}}, "notes": ["every interface is clean and at 0 K; the search lets the outer 3 to 4 Å of each crystal mix, which for a reactive metal can take up most or all of the contact, as that may be only 11 Å thick", "the search is short and can miss the lowest arrangement, and the barriers have no image lowering or band bending", "the k-mesh is shifted to leave out the zone's centre, so states at a band's very edge aren't sampled; a negative barrier means that the Fermi level lies in the band, and its size is rough", "VASP supplied the band edges' small steps from the k-mesh to the true extrema, and the spin–orbit shift"], "caution": "Some of these results are doubtful; see the notes after them.", "electron_barrier_eV": 1.3, "hole_barrier_eV": 0.94, "hse06_band_gap_eV": 2.23, "interface_energy_J_per_m2": -0.06, "interface_energy_with_no_reservoir_J_per_m2": 0.34, "values_are": "means over the cells", "cells_without_a_result": 0, "barrier_standard_error_eV": 0.14, "barrier_standard_error_is": "from the 0.14 eV by which such a contact's cells usually scatter", "chemical_potentials_against_the_elements_eV": {"Ga": -0.53, "P": -0.53, "Ta": -0.18, "V": -0.09}, "cells": [{"contact_face": "(100)", "contact_strains_percent": [-2.9, -2.9], "area_angstrom2": 118.8, "formula": "Ga64P75Ta39V76", "electron_barrier_eV": 1.3, "hole_barrier_eV": 0.94, "interface_energy_J_per_m2": -0.06, "rough_electron_barriers_at_the_semiconductors_upper_and_lower_faces_from_the_field_in_its_middle_eV": [1.24, 1.36], "k_mesh": [4, 4, 1], "largest_force_eV_per_angstrom": 0.043, "relaxation_settled": true, "thickest_mixed_layer_angstrom": 1.2, "contact_atoms": 115, "contact_atoms_over_3.6_angstrom_from_the_semiconductors": 68, "structure_from_the_learned_potential": {"lattice_angstrom": [[7.707, 7.707, 0.0], [-7.707, 7.707, 0.0], [-1.715, -3.191, 37.235]], "species": ["Ta", "Ta", "Ta", "Ta", "Ta", "V", "V", "V", "V", "V", "V", "V", "V", "V", "V", "Ta", "Ta", "Ta", "Ta", "Ta", "P", "P", "P", "P", "P", "V", "P", "V", "P", "P", "P", "V", "V", "V", "V", "Ga", "Ga", "Ga", "Ga", "Ga", "Ga", "Ga", "Ga", "P", "P", "P", "P", "P", "P", "P", "P", "Ga", "Ga", "Ga", "Ga", "Ga", "Ga", "Ga", "Ga", "P", "P", "P", "P", "P", "P", "P", "P", "Ga", "Ga", "Ga", "Ga", "Ga", "Ga", "Ga", "Ga", "P", "P", "P", "P", "P", "P", "P", "P", "Ga", "Ga", "Ga", "Ga", "Ga", "Ga", "Ga", "Ga", "P", "P", "P", "P", "P", "P", "P", "P", "Ga", "Ga", "Ga", "Ga", "Ga", "Ga", "Ga", "Ga", "P", "P", "P", "P", "P", "P", "P", "P", "Ga", "Ga", "Ga", "Ga", "Ga", "Ga", "Ga", "Ga", "P", "P", "P", "P", "P", "P", "P", "P", "Ga", "Ga", "Ga", "Ga", "Ga", "Ga", "Ga", "Ga", "P", "P", "P", "P", "P", "P", "P", "P", "Ga", "Ga", "Ga", "Ga", "Ga", "Ga", "Ga", "Ga", "P", "P", "P", "P", "P", "P", "P", "P", "P", "Ta", "Ta", "Ta", "Ta", "V", "V", "V", "V", "V", "V", "V", "V", "P", "V", "V", "Ta", "Ta", "Ta", "Ta", "Ta", "V", "V", "V", "V", "V", "V", "V", "V", "V", "V", "Ta", "Ta", "Ta", "Ta", "Ta", "V", "V", "V", "V", "V", "V", "V", "V", "V", "V", "Ta", "Ta", "Ta", "Ta", "Ta", "V", "V", "V", "V", "V", "V", "V", "V", "V", "V", "Ta", "Ta", "Ta", "Ta", "Ta", "V", "V", "V", "V", "V", "V", "V", "V", "V", "V", "Ta", "Ta", "Ta", "Ta", "Ta", "V", "V", "V", "V", "V", "V", "V", "V", "V", "V"], "cartesian_positions_angstrom": [[4.135, 10.23, -13.792], [-2.108, 7.183, -13.704], [2.587, 5.585, -13.696], [-6.677, 8.681, -13.707], [-0.512, 11.804, -13.672], [-0.921, 2.783, -12.948], [1.403, 9.903, -12.791], [6.037, 8.324, -12.874], [-3.147, 11.442, -12.798], [5.256, 5.949, -12.807], [2.196, 12.203, -12.758], [-3.965, 9.099, -12.671], [-4.727, 6.742, -12.662], [0.609, 7.492, -12.608], [-0.146, 5.201, -12.599], [3.297, 7.94, -11.855], [-2.784, 4.814, -11.835], [0.262, 14.112, -11.819], [1.758, 3.266, -11.809], [-1.217, 9.491, -11.727], [3.263, 10.603, -11.474], [-1.332, 6.882, -11.34], [-5.761, 8.38, -11.315], [1.723, 5.831, -11.278], [0.456, 11.613, -11.262], [5.185, 9.684, -10.861], [5.664, 7.155, -10.802], [3.848, 5.298, -10.775], [1.077, 8.824, -10.687], [-0.723, 3.623, -10.796], [-3.557, 10.499, -10.653], [-0.185, 1.289, -10.679], [-3.391, 7.706, -10.712], [-1.653, 12.139, -10.596], [2.626, 12.504, -10.218], [-6.191, 6.812, -9.35], [-1.775, 9.574, -9.069], [2.773, 9.469, -8.974], [1.178, 2.083, -8.698], [-2.738, 5.557, -8.972], [2.434, 5.841, -8.693], [5.101, 5.862, -8.584], [5.934, 9.533, -8.505], [2.132, 11.582, -7.852], [-2.046, 7.626, -7.682], [-1.817, 11.493, -7.625], [-5.828, 7.94, -7.385], [1.936, 7.745, -7.483], [1.901, 3.932, -7.468], [-1.906, 3.902, -7.426], [5.71, 7.627, -7.234], [7.702, 7.684, -6.043], [0.004, 3.893, -6.083], [-3.876, 3.848, -6.167], [-3.84, 7.717, -6.137], [-3.814, 11.529, -6.17], [3.752, 7.713, -6.012], [-0.062, 7.699, -6.195], [0.164, 11.558, -6.286], [0.0, 1.927, -4.769], [0.0, 5.781, -4.769], [-3.854, 5.781, -4.769], [-3.854, 9.634, -4.769], [3.854, 5.781, -4.769], [3.854, 9.634, -4.769], [0.0, 9.634, -4.769], [0.0, 13.488, -4.769], [1.927, 13.488, -3.406], [1.927, 1.927, -3.406], [-1.927, 1.927, -3.406], [-1.927, 5.781, -3.406], [-1.927, 9.634, -3.406], [5.781, 5.781, -3.406], [1.927, 5.781, -3.406], [1.927, 9.634, -3.406], [-5.781, 7.708, -2.044], [1.927, 3.854, -2.044], [-1.927, 3.854, -2.044], [-1.927, 7.708, -2.044], [-1.927, 11.561, -2.044], [5.781, 7.708, -2.044], [1.927, 7.708, -2.044], [1.927, 11.561, -2.044], [-3.854, 3.854, -0.681], [-3.854, 7.708, -0.681], [7.708, 7.708, -0.681], [0.0, 3.854, -0.681], [0.0, 7.708, -0.681], [0.0, 11.561, -0.681], [-3.854, 11.561, -0.681], [3.854, 7.708, -0.681], [-3.854, 5.781, 0.681], [-3.854, 9.634, 0.681], [0.0, 1.927, 0.681], [0.0, 5.781, 0.681], [0.0, 9.634, 0.681], [0.0, 13.488, 0.681], [3.854, 5.781, 0.681], [3.854, 9.634, 0.681], [-1.927, 1.927, 2.044], [-1.927, 5.781, 2.044], [-5.781, 5.781, 2.044], [-5.781, 9.634, 2.044], [1.927, 5.781, 2.044], [1.927, 9.634, 2.044], [-1.927, 9.634, 2.044], [-1.927, 13.488, 2.044], [-1.927, 3.854, 3.406], [-1.927, 7.708, 3.406], [-5.781, 7.708, 3.406], [1.927, 3.854, 3.406], [1.927, 7.708, 3.406], [1.927, 11.561, 3.406], [-1.927, 11.561, 3.406], [5.781, 7.708, 3.406], [7.708, 7.708, 4.769], [0.0, 3.854, 4.769], [3.854, 11.561, 4.769], [-3.854, 7.708, 4.769], [-3.854, 11.561, 4.769], [3.854, 7.708, 4.769], [0.0, 7.708, 4.769], [0.0, 11.561, 4.769], [0.001, 1.912, 6.128], [-0.002, 5.775, 6.111], [-3.905, 5.796, 6.125], [-3.868, 9.628, 6.163], [3.896, 5.78, 6.161], [3.88, 9.613, 6.156], [0.016, 9.638, 6.092], [-0.019, 13.512, 6.139], [-1.964, 5.756, 7.426], [-1.884, 9.652, 7.453], [1.941, 5.758, 7.456], [1.917, 9.652, 7.467], [-5.828, 5.851, 7.518], [1.888, 1.922, 7.533], [5.823, 9.591, 7.531], [5.821, 5.808, 7.579], [1.862, 11.601, 8.789], [-1.811, 7.692, 8.777], [-1.91, 3.845, 8.804], [1.811, 7.68, 8.821], [1.841, 3.86, 8.862], [-1.842, 11.529, 8.882], [-5.893, 7.749, 9.008], [5.88, 7.732, 9.047], [-3.761, 7.684, 9.981], [3.75, 7.872, 10.044], [3.826, 11.592, 10.051], [3.843, 3.87, 10.099], [-0.031, 6.925, 10.207], [-0.092, 4.393, 10.265], [0.079, 11.116, 10.318], [0.027, 0.101, 10.854], [-3.539, 5.805, 11.377], [3.288, 9.758, 11.512], [-3.418, 9.104, 11.963], [3.511, 6.465, 11.994], [-0.859, 2.782, 12.06], [5.632, 5.834, 12.049], [-5.538, 9.776, 12.066], [-0.075, 8.142, 12.217], [0.978, 12.764, 12.187], [5.358, 8.522, 12.658], [-5.277, 7.1, 12.672], [3.885, 3.954, 12.714], [0.97, 10.296, 12.741], [-2.38, 7.317, 13.306], [0.413, 1.235, 13.367], [-0.311, 14.391, 13.376], [1.077, 3.628, 13.416], [1.77, 5.892, 13.429], [-1.691, 9.686, 13.424], [2.587, 8.171, 13.454], [-1.034, 12.059, 13.49], [-0.698, 5.46, 13.594], [-3.247, 5.068, 13.577], [3.694, 10.711, 13.659], [-4.504, 9.343, 14.478], [4.638, 6.281, 14.48], [-1.443, 3.156, 14.57], [1.69, 12.504, 14.582], [0.085, 7.795, 14.69], [-4.106, 6.689, 15.32], [4.288, 8.971, 15.333], [2.753, 4.336, 15.325], [6.614, 8.179, 15.323], [2.044, 9.76, 15.376], [-6.464, 7.453, 15.341], [-2.602, 11.272, 15.338], [-0.278, 10.539, 15.393], [0.524, 5.076, 15.576], [-1.882, 5.915, 15.594], [2.398, 7.046, 16.288], [0.864, 2.392, 16.232], [-0.692, 13.226, 16.221], [-2.217, 8.604, 16.269], [-3.747, 3.977, 16.359], [-4.911, 8.204, 17.165], [1.25, 11.298, 17.21], [-0.298, 6.662, 17.317], [-1.839, 2.012, 17.194], [4.322, 5.118, 17.154], [-5.687, 5.918, 17.204], [0.484, 8.996, 17.236], [-1.064, 4.318, 17.299], [5.086, 7.429, 17.159], [-4.15, 10.508, 17.156], [-3.007, 6.293, 18.164], [3.177, 9.361, 18.104], [1.648, 4.714, 18.138], [0.087, 0.108, 18.077], [-1.453, 10.912, 18.083], [0.47, 12.837, 19.007], [-1.073, 8.215, 19.045], [-2.607, 3.576, 19.056], [3.561, 6.661, 18.995], [2.013, 2.022, 19.0], [5.876, 5.89, 18.979], [-3.378, 8.98, 19.01], [2.781, 12.063, 19.043], [1.251, 7.434, 19.039], [-0.292, 2.793, 19.034], [-0.683, 5.501, 19.975], [5.493, 8.59, 19.912], [3.948, 3.954, 19.895], [-5.311, 7.053, 19.927], [0.862, 10.142, 19.925], [-0.29, 14.373, 20.824], [-1.837, 9.751, 20.833], [-3.382, 5.129, 20.871], [2.793, 8.213, 20.812], [1.24, 3.566, 20.846], [-1.062, 12.052, 20.817], [-2.608, 7.439, 20.863], [3.558, 10.521, 20.844], [2.011, 5.878, 20.82], [0.468, 1.258, 20.841], [1.622, 12.456, 21.765], [0.087, 7.834, 21.76], [-1.462, 3.188, 21.807], [4.722, 6.265, 21.665], [-4.537, 9.354, 21.721], [-2.61, 11.276, 22.626], [-4.14, 6.674, 22.682], [2.035, 9.76, 22.643], [0.45, 5.1, 22.667], [6.646, 8.199, 22.661], [2.766, 4.335, 22.616], [-6.459, 7.422, 22.679], [-0.282, 10.54, 22.647], [-1.848, 5.88, 22.696], [4.337, 8.982, 22.638]]}, "structure_relaxed_in_r2scan": {"lattice_angstrom": [[7.707, 7.707, 0.0], [-7.707, 7.707, 0.0], [-1.684, -3.195, 37.292]], "species": ["Ta", "Ta", "Ta", "Ta", "Ta", "V", "V", "V", "V", "V", "V", "V", "V", "V", "V", "Ta", "Ta", "Ta", "Ta", "Ta", "P", "P", "P", "P", "P", "V", "P", "V", "P", "P", "P", "V", "V", "V", "V", "Ga", "Ga", "Ga", "Ga", "Ga", "Ga", "Ga", "Ga", "P", "P", "P", "P", "P", "P", "P", "P", "Ga", "Ga", "Ga", "Ga", "Ga", "Ga", "Ga", "Ga", "P", "P", "P", "P", "P", "P", "P", "P", "Ga", "Ga", "Ga", "Ga", "Ga", "Ga", "Ga", "Ga", "P", "P", "P", "P", "P", "P", "P", "P", "Ga", "Ga", "Ga", "Ga", "Ga", "Ga", "Ga", "Ga", "P", "P", "P", "P", "P", "P", "P", "P", "Ga", "Ga", "Ga", "Ga", "Ga", "Ga", "Ga", "Ga", "P", "P", "P", "P", "P", "P", "P", "P", "Ga", "Ga", "Ga", "Ga", "Ga", "Ga", "Ga", "Ga", "P", "P", "P", "P", "P", "P", "P", "P", "Ga", "Ga", "Ga", "Ga", "Ga", "Ga", "Ga", "Ga", "P", "P", "P", "P", "P", "P", "P", "P", "Ga", "Ga", "Ga", "Ga", "Ga", "Ga", "Ga", "Ga", "P", "P", "P", "P", "P", "P", "P", "P", "P", "Ta", "Ta", "Ta", "Ta", "V", "V", "V", "V", "V", "V", "V", "V", "P", "V", "V", "Ta", "Ta", "Ta", "Ta", "Ta", "V", "V", "V", "V", "V", "V", "V", "V", "V", "V", "Ta", "Ta", "Ta", "Ta", "Ta", "V", "V", "V", "V", "V", "V", "V", "V", "V", "V", "Ta", "Ta", "Ta", "Ta", "Ta", "V", "V", "V", "V", "V", "V", "V", "V", "V", "V", "Ta", "Ta", "Ta", "Ta", "Ta", "V", "V", "V", "V", "V", "V", "V", "V", "V", "V", "Ta", "Ta", "Ta", "Ta", "Ta", "V", "V", "V", "V", "V", "V", "V", "V", "V", "V"], "cartesian_positions_angstrom": [[4.147, 10.242, -13.781], [-2.114, 7.207, -13.735], [2.594, 5.612, -13.674], [-6.685, 8.708, -13.69], [-0.521, 11.817, -13.666], [-0.914, 2.843, -12.925], [1.396, 9.895, -12.761], [6.036, 8.344, -12.846], [-3.176, 11.444, -12.804], [5.258, 5.972, -12.797], [2.198, 12.222, -12.75], [-3.979, 9.112, -12.712], [-4.735, 6.747, -12.696], [0.598, 7.524, -12.602], [-0.155, 5.226, -12.647], [3.321, 7.946, -11.864], [-2.794, 4.827, -11.844], [0.266, 14.137, -11.838], [1.759, 3.296, -11.831], [-1.251, 9.513, -11.752], [3.267, 10.574, -11.471], [-1.369, 6.931, -11.388], [-5.742, 8.394, -11.286], [1.71, 5.891, -11.264], [0.429, 11.641, -11.244], [5.224, 9.689, -10.86], [5.684, 7.162, -10.762], [3.815, 5.26, -10.834], [1.026, 8.864, -10.638], [-0.703, 3.699, -10.761], [-3.547, 10.45, -10.657], [-0.196, 1.328, -10.683], [-3.404, 7.706, -10.682], [-1.691, 12.183, -10.629], [2.613, 12.433, -10.248], [-6.148, 6.785, -9.374], [-1.709, 9.543, -9.058], [2.77, 9.515, -8.961], [1.2, 2.1, -8.681], [-2.775, 5.556, -8.96], [2.457, 5.839, -8.7], [5.116, 5.854, -8.609], [5.923, 9.557, -8.498], [2.106, 11.612, -7.826], [-2.031, 7.599, -7.687], [-1.823, 11.493, -7.629], [-5.825, 7.931, -7.403], [1.961, 7.758, -7.493], [1.9, 3.944, -7.461], [-1.92, 3.909, -7.415], [5.713, 7.627, -7.254], [7.708, 7.683, -6.054], [-0.002, 3.897, -6.081], [-3.891, 3.853, -6.164], [-3.839, 7.717, -6.149], [-3.808, 11.529, -6.175], [3.763, 7.71, -6.014], [-0.044, 7.695, -6.202], [0.155, 11.559, -6.286], [0.0, 1.927, -4.769], [0.0, 5.781, -4.769], [-3.854, 5.781, -4.769], [-3.854, 9.634, -4.769], [3.854, 5.781, -4.769], [3.854, 9.634, -4.769], [0.0, 9.634, -4.769], [0.0, 13.488, -4.769], [1.927, 13.488, -3.406], [1.927, 1.927, -3.406], [-1.927, 1.927, -3.406], [-1.927, 5.781, -3.406], [-1.927, 9.634, -3.406], [5.781, 5.781, -3.406], [1.927, 5.781, -3.406], [1.927, 9.634, -3.406], [-5.781, 7.708, -2.044], [1.927, 3.854, -2.044], [-1.927, 3.854, -2.044], [-1.927, 7.708, -2.044], [-1.927, 11.561, -2.044], [5.781, 7.708, -2.044], [1.927, 7.708, -2.044], [1.927, 11.561, -2.044], [-3.854, 3.854, -0.681], [-3.854, 7.708, -0.681], [7.708, 7.708, -0.681], [0.0, 3.854, -0.681], [0.0, 7.708, -0.681], [0.0, 11.561, -0.681], [-3.854, 11.561, -0.681], [3.854, 7.708, -0.681], [-3.854, 5.781, 0.681], [-3.854, 9.634, 0.681], [0.0, 1.927, 0.681], [0.0, 5.781, 0.681], [0.0, 9.634, 0.681], [0.0, 13.488, 0.681], [3.854, 5.781, 0.681], [3.854, 9.634, 0.681], [-1.927, 1.927, 2.044], [-1.927, 5.781, 2.044], [-5.781, 5.781, 2.044], [-5.781, 9.634, 2.044], [1.927, 5.781, 2.044], [1.927, 9.634, 2.044], [-1.927, 9.634, 2.044], [-1.927, 13.488, 2.044], [-1.927, 3.854, 3.406], [-1.927, 7.708, 3.406], [-5.781, 7.708, 3.406], [1.927, 3.854, 3.406], [1.927, 7.708, 3.406], [1.927, 11.561, 3.406], [-1.927, 11.561, 3.406], [5.781, 7.708, 3.406], [7.708, 7.708, 4.769], [0.0, 3.854, 4.769], [3.854, 11.561, 4.769], [-3.854, 7.708, 4.769], [-3.854, 11.561, 4.769], [3.854, 7.708, 4.769], [0.0, 7.708, 4.769], [0.0, 11.561, 4.769], [0.01, 1.912, 6.132], [-0.005, 5.773, 6.109], [-3.918, 5.796, 6.118], [-3.876, 9.63, 6.163], [3.898, 5.78, 6.16], [3.877, 9.612, 6.148], [0.006, 9.638, 6.093], [-0.022, 13.511, 6.14], [-1.979, 5.754, 7.409], [-1.899, 9.662, 7.454], [1.939, 5.754, 7.455], [1.914, 9.642, 7.458], [-5.836, 5.853, 7.524], [1.89, 1.928, 7.555], [5.821, 9.581, 7.521], [5.822, 5.786, 7.589], [1.864, 11.591, 8.771], [-1.842, 7.69, 8.748], [-1.915, 3.84, 8.781], [1.798, 7.68, 8.811], [1.858, 3.87, 8.89], [-1.822, 11.517, 8.91], [-5.883, 7.743, 9.031], [5.866, 7.731, 9.045], [-3.751, 7.679, 10.031], [3.733, 7.838, 10.06], [3.822, 11.596, 10.033], [3.866, 3.886, 10.121], [-0.067, 6.96, 10.176], [-0.108, 4.426, 10.232], [0.123, 11.042, 10.325], [0.002, 0.09, 10.782], [-3.522, 5.778, 11.382], [3.317, 9.746, 11.474], [-3.413, 9.134, 11.976], [3.528, 6.483, 12.017], [-0.839, 2.877, 12.09], [5.672, 5.824, 12.022], [-5.53, 9.795, 12.047], [-0.28, 8.169, 12.195], [1.022, 12.731, 12.186], [5.406, 8.591, 12.747], [-5.257, 7.067, 12.74], [3.918, 3.968, 12.75], [0.916, 10.25, 12.776], [-2.389, 7.35, 13.343], [0.429, 1.266, 13.381], [-0.271, 14.392, 13.385], [1.106, 3.633, 13.439], [1.902, 5.923, 13.56], [-1.72, 9.712, 13.462], [2.689, 8.212, 13.47], [-1.003, 12.077, 13.495], [-0.582, 5.495, 13.564], [-3.254, 5.072, 13.6], [3.661, 10.686, 13.626], [-4.513, 9.351, 14.484], [4.706, 6.312, 14.497], [-1.433, 3.193, 14.6], [1.705, 12.51, 14.593], [0.128, 7.825, 14.676], [-4.065, 6.695, 15.328], [4.31, 8.999, 15.356], [2.776, 4.352, 15.351], [6.657, 8.2, 15.322], [2.055, 9.786, 15.396], [-6.443, 7.458, 15.32], [-2.568, 11.291, 15.356], [-0.269, 10.558, 15.384], [0.547, 5.095, 15.595], [-1.827, 5.926, 15.559], [2.431, 7.064, 16.303], [0.886, 2.403, 16.251], [-0.66, 13.242, 16.243], [-2.184, 8.616, 16.275], [-3.734, 3.99, 16.344], [-4.883, 8.218, 17.172], [1.268, 11.318, 17.231], [-0.259, 6.698, 17.295], [-1.812, 2.019, 17.223], [4.361, 5.135, 17.174], [-5.658, 5.938, 17.21], [0.509, 9.012, 17.255], [-1.044, 4.33, 17.291], [5.121, 7.444, 17.171], [-4.13, 10.522, 17.173], [-2.973, 6.3, 18.162], [3.202, 9.381, 18.131], [1.676, 4.735, 18.164], [0.121, 0.121, 18.106], [-1.433, 10.923, 18.115], [0.491, 12.856, 19.033], [-1.048, 8.229, 19.07], [-2.582, 3.593, 19.07], [3.594, 6.677, 19.03], [2.041, 2.04, 19.032], [5.902, 5.904, 19.018], [-3.353, 8.997, 19.036], [2.813, 12.084, 19.05], [1.278, 7.452, 19.068], [-0.263, 2.804, 19.062], [-0.655, 5.516, 20.01], [5.52, 8.604, 19.958], [3.97, 3.971, 19.946], [-5.282, 7.068, 19.967], [0.884, 10.156, 19.969], [-0.269, 14.383, 20.878], [-1.814, 9.756, 20.887], [-3.354, 5.144, 20.904], [2.818, 8.224, 20.863], [1.262, 3.581, 20.898], [-1.034, 12.076, 20.874], [-2.579, 7.457, 20.896], [3.581, 10.547, 20.886], [2.043, 5.904, 20.871], [0.504, 1.284, 20.894], [1.648, 12.469, 21.81], [0.112, 7.826, 21.82], [-1.432, 3.216, 21.858], [4.751, 6.284, 21.746], [-4.509, 9.37, 21.795], [-2.581, 11.293, 22.702], [-4.121, 6.698, 22.722], [2.04, 9.762, 22.691], [0.472, 5.119, 22.74], [6.678, 8.229, 22.713], [2.8, 4.351, 22.693], [-6.437, 7.433, 22.728], [-0.255, 10.543, 22.708], [-1.816, 5.897, 22.749], [4.364, 9.008, 22.685]]}}], "notes_on_the_results": {"notes": ["in cell 1 the two interfaces together are rich in the semiconductor's anions, as the search could choose among a face's endings and add atoms; a real contact with fewer to draw on could have another barrier", "a negative interface energy may mean that the two crystals gain by reacting, or may come from where a free chemical potential was put in its range. The barrier is that of the arrangements found, and another search could give a different one", "the search could add or remove atoms at the chemical potentials given, as if from a reservoir, and the interface energy includes what that gained; had the two crystals been their only source, with pure elements left over, the same cells would give 0.34 J/m², or less if those elements reacted in turn"]}, "run_times": ["structure search with the learned potential PET-MAD (254 atoms): 1,123 s on 16 vCPUs (Intel Xeon).", "r²SCAN relaxation in our DFT code (254 atoms): 652 s on 60 vCPUs (AMD EPYC).", "r²SCAN single point in our DFT code (254 atoms): 2,416 s on 60 vCPUs (AMD EPYC)."]}